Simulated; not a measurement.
{"formula": "C12H24Br2FeN24O6", "space_group": "P-1", "property": "Mössbauer parameters", "of": {"nucleus": "57Fe"}, "method": {"name": "r²SCAN+rVV10", "program": "dft", "known_error": "In our tests its isomer shifts missed 37 measured ones by 0.07 mm/s on average, and its splittings were typically a quarter off, but far more in FeSi, FeP and FeSe and where d orbitals are nearly degenerate."}, "notes": ["The parameters are for atoms at rest. Velocities are for the γ ray of 14.41 keV. The splitting has the sign of eQVzz, for the excited level's tabulated quadrupole moment Q of +160 mb (Stone, IAEA, INDC(NDS)-0833, 2021).", "The isomer shift is against α-iron, at room temperature, from the density at the nucleus by a straight line that is fitted to the measured shifts of 37 sites."], "caution": "The crystal's structure or ground state is in some doubt; see the notes after the results.", "values": {"sites": {"Fe": {"isomer_shift_mm_per_s": 0.43, "quadrupole_splitting_mm_per_s": 0.69, "Vzz_1e21_V_per_m2": 3.97, "asymmetry": 0.54, "Vzz_axis": "at 85° to its shortest bond (to N)"}}}, "structure": {"cell": {"a": 7.188, "b": 8.122, "c": 12.306, "alpha": 77.65, "beta": 75.57, "gamma": 88.95}, "sites": [["Fe", "1a", 0, 0, 0], ["C", "2i", 0.0678, 0.9676, 0.6705], ["C", "2i", 0.1343, 0.1638, 0.7538], ["C", "2i", 0.2656, 0.2662, 0.01], ["C", "2i", 0.4689, 0.7864, 0.1089], ["C", "2i", 0.4751, 0.1516, 0.2816], ["C", "2i", 0.4868, 0.6215, 0.655], ["O", "2i", -0.0025, 0.5104, 0.1349], ["O", "2i", 0.0794, 0.4425, 0.3411], ["O", "2i", 0.1481, 0.7951, 0.9971], ["N", "2i", 0.0063, 0.0833, 0.2199], ["N", "2i", 0.0379, 0.0397, 0.8333], ["N", "2i", 0.1589, 0.1228, 0.6501], ["N", "2i", 0.2365, 0.1309, 0.9732], ["N", "2i", 0.2717, 0.2199, 0.5514], ["N", "2i", 0.2959, 0.1409, 0.4729], ["N", "2i", 0.3785, 0.6029, 0.7591], ["N", "2i", 0.4013, 0.7471, 0.7989], ["N", "2i", 0.4174, 0.2247, 0.3743], ["N", "2i", 0.4052, 0.0971, 0.8978], ["N", "2i", 0.4493, 0.54, 0.034], ["N", "2i", 0.4516, 0.322, 0.9598], ["H", "2i", 0.0307, 0.6034, 0.5951], ["H", "2i", 0.0405, 0.4864, 0.2067], ["H", "2i", 0.0645, 0.9009, 0.6039], ["H", "2i", 0.0866, 0.6849, 0.0428], ["H", "2i", 0.1405, 0.5188, 0.8378], ["H", "2i", 0.1329, 0.5332, 0.3668], ["H", "2i", 0.1904, 0.2791, 0.7652], ["H", "2i", 0.1624, 0.3278, 0.0668], ["H", "2i", 0.2356, 0.7806, 0.924], ["H", "2i", 0.3223, 0.7733, 0.1598], ["H", "2i", 0.4245, 0.0274, 0.2811], ["H", "2i", 0.5064, 0.5313, 0.6006], ["Br", "2i", 0.2617, 0.7338, 0.4312]], "relaxed_in": "r²SCAN+rVV10", "starting_structure": "a measured one from the Crystallography Open Database"}, "ground_state": {"method": "r²SCAN+rVV10", "program": "dft", "energy_above_hull_meV_per_atom": 339, "magnetic_order": "none"}, "notes_on_the_results": {"notes": ["By Löwdin's projections, Fe's d orbitals hold 6.57 electrons, and dxy + dx²−y² − (dxz + dyz)/2 − dz² is +0.09, with z along the axis of Vzz. These counts move charge from anions to cations, so they compare only between sites with like neighbours, and to about 0.03 electron. A positive imbalance makes Vzz more positive, but uneven p orbitals, which aren't counted, often outweigh it.", "The remaining notes are on the crystal's structure and ground state.", "Its volume ends 6% smaller than in the measured structure from which it began. The calculation leaves out thermal and zero-point expansion.", "At its size, the gap in r²SCAN+rVV10 is typically 20 to 40% too narrow, by our tests, and can be under half the real one."]}, "run_times": {"this_property": ["r²SCAN+rVV10 single point with electric field gradients (69 atoms, 72 k-points): 56 s on 16 vCPUs (AMD EPYC).", "r²SCAN+rVV10 single point (69 atoms, 72 k-points): 99 s on 16 vCPUs (AMD EPYC).", "Together these used 41 vCPU-minutes."]}}